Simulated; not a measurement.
{"formula": "Ba2Mg2As2O", "space_group": "C2/m", "property": "spin–orbit splittings at the band edges", "method": {"name": "r²SCAN with spin–orbit coupling", "program": "dft", "known_error": "In our tests on 11 semiconductors with no atom heavier than tellurium, r²SCAN's split-off energies were typically 5% under the measured ones (in Carrier and Wei, arXiv:cond-mat/0403409), while its gaps are usually too narrow, and its spin splittings have had only one test against measurement (Sakano et al., arXiv:1205.3005)."}, "notes": ["The bands, and so the gap, were made self-consistent with spin–orbit coupling, with no atom moved.", "The crystal has an inversion, which with time reversal keeps every level twofold, so no band's spins are split.", "Coordinates of k are in the reciprocal axes of the conventional cell.", "The remaining notes are on the crystal's structure and ground state.", "The gap in r²SCAN is typically 20 to 30% too narrow, by our tests."], "structure": {"cell": {"a": 12.26, "b": 4.296, "c": 7.592, "beta": 122.08}, "sites": [["Ba", "4i", 0.4502, 0, 0.698], ["Mg", "4i", 0.181, 0, 0.0736], ["As", "4i", 0.189, 0, 0.723], ["O", "2a", 0, 0, 0]], "relaxed_in": "r²SCAN", "starting_structure": "a calculated one from the Open Quantum Materials Database"}, "values": {"r²SCAN_gap_without_the_coupling_eV": 1.57, "r²SCAN_gap_with_the_coupling_eV": 1.53, "valence_top_at": "Γ", "conduction_bottom_at": "zone-boundary point k = (1, 0, 0)", "valence_spin_splitting_meV": 0, "valence_spin_splitting_coefficient_α_eV_Å": 0, "conduction_spin_splitting_meV": 0, "conduction_spin_splitting_coefficient_α_eV_Å": 0}, "ground_state": {"method": "r²SCAN", "program": "dft", "energy_above_hull_meV_per_atom": 56, "magnetic_order": "none"}, "notes_on_the_results": {"notes": ["Without the coupling, neither edge is a threefold level that lies clear of the other bands, so no split-off energy is given."]}, "run_times": {"this_property": ["r²SCAN+SOC single point with band energies (7 atoms, 60 k-points, with a search for the band edges over many further k-points): 13 s on 16 vCPUs (AMD EPYC)."]}}